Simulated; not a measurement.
{"formula": "CeAg2UO2Te2", "space_group": "P4mm", "property": "magnetic ground state among collinear orders", "method": {"name": "r²SCAN", "program": "dft", "known_error": "On compounds of Ce, Yb and the actinides in our tests, it told rightly whether a magnet has a net moment or is an antiferromagnet in 29 of 41, and gave moments to 30 of 43 that have no magnetic order."}, "notes": ["The moments are spins alone, and a site's is that within a sphere whose radius is about 0.4 of its atom's shortest bond.", "The values with spin–orbit coupling rest on a further run, with no atom moved and the spins started along c. All the others leave it out. A small change in Ce's spin doesn't show that the coupling matters little.", "r²SCAN leaves the 4f electron of trivalent Ce at the Fermi level, which can make an insulator a metal. A partly filled 4f shell has several states in r²SCAN, and a calculation can end in one that is up to 0.1 eV per atom above the lowest.", "A partly filled 5f shell has several states in r²SCAN, and a calculation can end in one that is up to 0.1 eV per atom above the lowest, with another gap and another ranking of the magnetic orders. In our tests, r²SCAN's volumes for metals with moments on uranium ran from 4% too small to 7% too large.", "The moments on uranium are the spins alone, without the orbital moment, which opposes the spin and is usually as large or larger. The real moments on uranium, and their order, may be quite different, and in many such metals they vanish.", "r²SCAN puts the filled 5f levels of uranium too high and the empty ones too low, so the real gap may be much wider than r²SCAN's.", "The moment on Ce is the spin alone, without the orbital moment, which opposes the spin and is usually larger."], "caution": "Some of these results are doubtful; see the notes after them.", "values": {"magnetic_order": "ferromagnetic", "kind_of_order_is_decided_in_this_method": false, "net_moment_μB_per_formula_unit": 4.0, "magnetisation_T": 0.27, "site_moments_μB": {"Ce": 0.99, "U": 2.3, "O": [-0.01, -0.04]}, "with_spin_orbit": {"sizes_of_spin_moments_μB": {"Ce": 0.98, "U": 2.16}, "net_spin_moment_μB_per_formula_unit": 3.86}, "without_it_on_the_same_k_points": {"sizes_of_spin_moments_μB": {"Ce": 0.99, "U": 2.3}, "net_spin_moment_μB_per_formula_unit": 4.0}, "list_of_orders_from_another_structure_or_filling": [{"order": "spins opposed in none of the U–U pairs at 4.12 Å, none at 4.20 Å, none of the Ce–U pairs at 3.76 Å and all at 8.21 Å", "energy_meV_per_magnetic_atom": -9.4}, {"order": "spins opposed in all of the U–U pairs at 4.12 Å, none at 4.20 Å, half of the Ce–U pairs at 3.76 Å and half at 8.21 Å", "energy_meV_per_magnetic_atom": -7.4}, {"order": "spins opposed in all of the U–U pairs at 4.12 Å, all at 4.20 Å, half of the Ce–U pairs at 3.76 Å and half at 8.21 Å", "energy_meV_per_magnetic_atom": -4.4}, {"order": "parallel spins", "energy_meV_per_magnetic_atom": 0}, {"order": "Ce opposed to U (spins opposed in none of the U–U pairs at 4.12 Å, none at 4.20 Å, all of the Ce–U pairs at 3.76 Å and all at 8.21 Å)", "energy_meV_per_magnetic_atom": 5.8}]}, "structure": {"cell": {"a": 4.158, "c": 10.011}, "sites": [["Ag", "2c", 0.5, 0, 0], ["Ce", "1a", 0, 0, 0.3857], ["U", "1b", 0.5, 0.5, 0.6203], ["O", "2c", 0.5, 0, 0.5053], ["Te", "1a", 0, 0, 0.7977], ["Te", "1b", 0.5, 0.5, 0.2043]], "relaxed_in": "r²SCAN", "starting_structure": "a calculated one from the Open Quantum Materials Database"}, "ground_state": {"method": "r²SCAN", "program": "dft", "energy_above_hull_meV_per_atom": 79}, "notes_on_the_results": {"notes": ["Opposed spins lay about as low or lower in the rougher runs, and that order may not have been relaxed in the structure by which parallel spins then gained, so the kind of order isn't decided.", "By their coarse meshes of k-points, the list's energies can be several meV off.", "The runs in the list of orders had another structure, spin state or filling of the orbitals than the ground state, so their energies don't measure the coupling of its spins.", "This is the lowest state found from 17 collinear starts. The list's distances and energies, per Ce or U atom, are from rougher runs with fewer k-points, on one structure close to the final one. With the two compared states relaxed and with the full k-points, the best other state (spins opposed in all of the U–U pairs at 4.12 Å, none at 4.20 Å, half of Ce–U at 3.76 Å and half at 8.21 Å) lies 4.3 meV per Ce or U atom higher. The list leaves out further states, from +14.6 up.", "Parallel spins gain 105 meV per Ce or U atom on leaving the crystal's symmetry, under which the electrons share a degenerate level's orbitals equally. That comes from filling some of those orbitals rather than others, together with the distortion, and mostly from the filling if the atoms hardly move.", "Spin–orbit coupling, which the search of orders leaves out, splits an f shell's levels by itself, so the real crystal may gain nothing by distorting.", "A distortion to a lower symmetry strains the crystal by up to 1.0% and shifts atoms by up to 0.03 Å, which is averaged out in the structure that is given. Before that averaging, Ce has 4 O (2 at 2.38 and 2 at 2.42 Å); U has 4 O (2 at 2.36 and 2 at 2.39 Å)."]}}